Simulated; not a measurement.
{"formula": "Sr3Ge2P4", "space_group": "P2_1/c", "property": "refractive index and optical absorption", "method": {"name": "r²SCAN+rVV10 by independent particles, moved to HSE06's gap, without excitons, local fields, phonons or spin–orbit coupling", "program": "dft", "known_error": "In our tests on 54 crystals with direct gaps over 1.2 eV, it missed the refractive index measured below the gap by 3% on average, while Abbe numbers were about a quarter too high, and absorption near the edge was often only half the measured."}, "notes": ["The onsets share the error of HSE06's gap. In our tests on 150 semiconductors to which it gave 1 to 4 eV, HSE06 missed the measured gap by 0.3 eV on average, and was up to about 1 eV too narrow in ionic ones.", "The remaining notes are on the crystal's structure and ground state.", "The gap in r²SCAN+rVV10 is typically 20 to 30% too narrow, by our tests."], "caution": "Some of these results are doubtful; see the notes after them.", "values": {"refractive_index_at_long_wavelengths": 2.97, "electronic_permittivity": 8.82, "refractive_index_at_589_nm": 3.78, "refractive_index_at_589_nm_by_polarisation": {"at 3° from a": 3.62, "along b": 3.7, "nearly perpendicular to the ab plane": 4.01}, "birefringence_at_long_wavelengths": 0.152, "birefringence_at_589_nm": 0.392, "abbe_number": null, "onset_of_direct_absorption_at_1_per_μm_eV": 1.93, "onset_above_band_gap_eV": 0.43, "onset_of_direct_absorption_at_10_per_μm_eV": 2.22, "direct_absorption_at_589_nm_per_μm": 5.5, "efficiency_of_an_ideal_solar_cell_0.5_μm_thick_by_direct_absorption_percent": 18.9}, "structure": {"cell": {"a": 7.447, "b": 18.101, "c": 7.25, "beta": 112.02}, "sites": [["Sr", "4e", 0.2163, 0.1845, 0.0108], ["Sr", "4e", 0.2566, 0.0645, 0.5118], ["Sr", "4e", 0.261, 0.5581, 0.5051], ["Ge", "4e", 0.212, 0.6274, 0.0263], ["Ge", "4e", 0.3138, 0.7411, 0.9088], ["P", "4e", 0.0105, 0.5604, 0.7577], ["P", "4e", 0.048, 0.6853, 0.2187], ["P", "4e", 0.4904, 0.5685, 0.2374], ["P", "4e", 0.4959, 0.7006, 0.718]], "relaxed_in": "r²SCAN+rVV10", "starting_structure": "a measured one from the Crystallography Open Database"}, "ground_state": {"method": "r²SCAN+rVV10", "program": "dft", "energy_above_hull_meV_per_atom": 0, "magnetic_order": "none"}, "notes_on_the_results": {"notes": ["Every transition is moved up by 0.38 eV, which makes the least direct gap 1.56 eV, as in HSE06. The band gap in HSE06 is 1.50 eV, and without phonons nothing is absorbed between the two.", "The transition across r²SCAN+rVV10's least direct gap, at Γ, is forbidden or nearly so: its Kane energy 2|p|²/m is under 0.01 eV. The first transition at that point whose mean Kane energy is 1 eV or more lies 0.70 eV higher.", "Direct absorption that is under 1 per μm, but can still matter in a thick piece, begins at the least direct gap of 1.56 eV.", "Some polarisation reaches 1 per μm at 1.89 eV, and at 1.97 eV all of them do, a spread of 0.08 eV. The first polarisation lies at 11° from c and the last nearly perpendicular to the bc plane, 76° apart.", "Up to 9 eV, the mean ε₂, smoothed, has a peak of 12 at 4.8 eV.", "Light of 589 nm lies above the direct gap, so the index there is the real part of a complex one, which we haven't tested and which can change fast with the wavelength. The mean index rises by 0.0905 from 656 to 486 nm, for an Abbe number of 30.8, which doesn't count, since the crystal absorbs at or near those wavelengths.", "Sunlight (AM1.5G) offers 28.9 mA/cm² above the band gap of 1.50 eV, of which a film 500 nm thick on a mirror, with no reflection at its front, absorbs 17.2 by direct transitions. With only the radiative loss of a perfect absorber with that gap, a film's efficiency would be 18.9%."]}, "run_times": {"this_property": ["HSE06 single point with band energies (36 atoms, 10 k-points, bands at 5 k-points): 62 s on 32 vCPUs (AMD EPYC).", "r²SCAN+rVV10 single point with independent-particle optics, 2 runs (36 atoms, 20 k-points): 47 s (1 k-point for the optics, 113 empty bands) and 33 min (224 empty bands) on 16 vCPUs (AMD EPYC).", "Together these used 9.6 vCPU-hours."]}}